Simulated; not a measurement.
{"formula": "CsTl2Bi2Cl9", "space_group": "P-3m1", "property": "spin–orbit splittings at the band edges", "method": {"name": "r²SCAN with spin–orbit coupling", "program": "dft", "known_error": "In our tests on 11 semiconductors with no atom heavier than tellurium, r²SCAN's split-off energies were typically 5% under the measured ones (in Carrier and Wei, arXiv:cond-mat/0403409), while its gaps are usually too narrow, and its spin splittings have had only one test against measurement (Sakano et al., arXiv:1205.3005)."}, "notes": ["The bands, and so the gap, were made self-consistent with spin–orbit coupling, with no atom moved.", "The crystal has an inversion, which with time reversal keeps every level twofold, so no band's spins are split.", "The remaining notes are on the crystal's structure and ground state.", "Without spin–orbit coupling, the gap in r²SCAN+rVV10 of a compound of Pb, Bi or Po can be far wider than the real one, as it is in PbTe and Bi₂Te₃.", "With spin–orbit coupling a gap in r²SCAN+rVV10 is usually too narrow, so it needn't be nearer the real one than the gap without."], "structure": {"cell": {"a": 7.408, "c": 9.318}, "sites": [["Cs", "1a", 0, 0, 0], ["Tl", "2d", "1/3", "2/3", 0.3797], ["Bi", "2d", "1/3", "2/3", 0.8083], ["Cl", "3e", 0.5, 0, 0], ["Cl", "6i", 0.1664, 0.8336, 0.6514]], "relaxed_in": "r²SCAN+rVV10", "starting_structure": "a calculated one, made by putting other elements into a structure from the Materials Project or the Crystallography Open Database and relaxing it with the learned potential PET-OMat"}, "values": {"r²SCAN_gap_without_the_coupling_eV": 3.27, "r²SCAN_gap_with_the_coupling_eV": 2.13, "valence_top_at": "Γ", "conduction_bottom_at": "A", "valence_spin_splitting_meV": 0, "valence_spin_splitting_coefficient_α_eV_Å": 0, "conduction_spin_splitting_meV": 0, "conduction_spin_splitting_coefficient_α_eV_Å": 0}, "ground_state": {"method": "r²SCAN+rVV10", "program": "dft", "energy_above_hull_meV_per_atom": 44, "magnetic_order": "none"}, "notes_on_the_results": {"notes": ["Without the coupling, neither edge is a threefold level that lies clear of the other bands, so no split-off energy is given.", "The remaining notes are on the crystal's structure and ground state.", "The crystal's relaxation began in space group P321 with 14 atoms in the primitive cell, and ended within 0.03 Å of the higher symmetry of space group P-3m1."]}, "run_times": {"this_property": ["r²SCAN single point, 2 runs (14 atoms): 12 s (18 k-points) and 22 s (100 k-points) on 4 vCPUs (Intel Xeon).", "r²SCAN single point with band energies, 2 runs (14 atoms, 18 k-points): 15 s (bands at 24 k-points) and 19 s (bands at 14 k-points) on 4 vCPUs.", "r²SCAN+SOC single point with band energies (14 atoms, 18 k-points, with a search for the band edges over many further k-points): 15 s on 16 vCPUs (Intel Xeon).", "Together these used 8.5 vCPU-minutes."]}}